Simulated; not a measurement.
{"material": "amorphous SiO₂/largely crystalline HfO₂ with an oxide layer of 75% Y and 25% Nb", "family": "dipole layers between amorphous silica and largely crystalline hafnia", "design": {"dopant": "Nb", "codopant": "Y", "share": 75}, "added_cations_1e14_per_cm2": {"Nb": 1.81, "Y": 5.44}, "method": "Learned potentials made this structure. NEP89 quenched the two films, and PET-MAD relaxed them, and then, with every mass set to 25 u, melted the middle of the stack at 5000 K, held it at 3200 K for 4.5 ps, cooled it to 1400 K in 9 ps and then to 100 K, and relaxed it. r²SCAN at 500 eV (PAW, Γ point, dipole correction) then relaxed it for up to 12 steps, towards 0.12 eV/Å. Atoms tagged 0 stayed where the potentials put them, and those tagged 2 moved as one body. The undoped stacks' and crystalline oxides' values were calculated beforehand in the DFT code, with the same PAW files. A threshold shift is the vacuum step of a blank, which is the same stack with a layer of HfO₂, less this stack's.", "check_against_measurements": "This method missed its check: for six elements, differences between mean shifts were 0.32 V off, where 0.25 was allowed and predicting no change gives 0.44. That supports a large change's direction, and not its size. The other quantities are unchecked. No measured shift was compared for Nb. Measured with Y alone, in other stacks: −0.14 V for 0.1 nm of its oxide, and −0.22 V for 0.7 nm (Zheng et al., IEEE Transactions on Electron Devices, 2022).", "limits": "There is no silicon channel, gate metal or fixed charge, and the layer was put at the interface by hand. The potentials have no explicit long-range electrostatics. PET-MAD's energies favour large dipoles more than r²SCAN's do, so it probably exaggerates differences between layers. The slab's free faces can set its gap. The melt's height is fixed by an assumed volume for each oxide, which the added thickness mostly repeats.", "note": "This is one small glass. Its step scatters from glass to glass by 0.6 to 1.2 V, depending on the layer, so only the mean of many is a prediction. A state's shares are as the DFT code divides it among the atoms, and another division would give other shares.", "zero_of_the_shifts": "The blank only adds HfO₂ to HfO₂, which should shift nothing, yet its vacuum step lies 0.26 ± 0.05 V from that of the stack with no layer, for an unknown cause. So the zero of these shifts is unsure by about that much, and those from the blank were mostly more negative than the measured ones.", "threshold_shift_of_all_cells_V": {"mean": -0.374, "standard_error": 0.071, "cells": 128, "mean_from_the_stack_with_no_layer": -0.109}, "r2SCAN": {"vacuum_step_hafnia_less_silica_eV": -1.27, "slab_gap_eV": 3.731, "highest_filled_state_shares": {"Si": 0.02, "O": 0.96, "Hf": 0.0, "Nb": 0.0, "Y": 0.02}, "lowest_empty_state_shares": {"Si": 0.01, "O": 0.34, "Hf": 0.04, "Nb": 0.59, "Y": 0.02}, "threshold_shift_V": 0.003, "largest_force_left_eV_per_angstrom": 0.105, "dopants": {"Nb": {"effective_coordination_number": 4.66, "oxygen_bond_angstrom": 1.917, "share_of_its_oxygens_on_Si": 0.2, "share_of_its_oxygens_on_Hf": 0.5}, "Y": {"effective_coordination_number": 5.08, "oxygen_bond_angstrom": 2.257, "share_of_its_oxygens_on_Si": 0.46, "share_of_its_oxygens_on_Hf": 0.43}}, "Si_O_Si_bridges": 42, "oxygens_on_one_Si": 12, "O_O_bonds": 0}, "structure_from_the_learned_potentials": {"cell_angstrom": [10.5, 10.5, 29.0], "elements": "Si O Si O O O O O O Si O O Si O O O Si O O O Si O O O Si O O O O O Si O Si Si Si Si Si Si O O O O O Si Si O O O Si O O Si O Si Si O O Si O Si O O O O Si O O O O O Si O O O O Hf O O O O Hf O O Hf O Hf Hf O O O O O Hf O Hf O Hf O Hf Hf Hf O Hf O Hf O Hf O Hf O O Hf O O Hf O Hf O O O O O O Hf Hf Hf Hf O O O O Hf O O O O O O O O O Hf O O Nb O O O Nb Y O O O O Y O O Y O O Y O O Y Y O", "tags": "1101011001111011100000001111101011110001110010010010100110011011100100011222211212221212111121121112121222112221121122111211122112222222111122121111111111111111111111", "positions_angstrom": [[8.354, 4.356, 12.995], [4.109, 0.491, 14.9], [9.562, 9.841, 6.31], [10.233, 5.044, 15.583], [8.583, 8.67, 5.702], [0.136, 2.07, 11.618], [5.107, 0.498, 12.355], [3.155, 3.699, 7.865], [9.185, 4.072, 5.605], [3.198, 5.294, 11.293], [3.929, 10.396, 9.919], [0.726, 8.825, 11.86], [5.308, 1.061, 14.012], [2.905, 9.26, 7.598], [4.889, 8.149, 8.871], [6.245, 3.539, 10.031], [3.551, 9.028, 9.042], [1.441, 1.63, 7.301], [7.373, 2.01, 5.784], [2.531, 6.176, 7.315], [7.741, 3.559, 6.236], [5.068, 5.57, 7.595], [2.299, 7.861, 5.374], [6.284, 1.317, 8.056], [3.732, 0.114, 11.52], [1.423, 2.725, 9.577], [8.816, 0.337, 11.983], [7.307, 5.169, 12.062], [6.852, 8.723, 10.548], [8.574, 0.166, 7.327], [6.423, 7.786, 9.326], [7.752, 3.458, 7.892], [2.137, 8.175, 11.489], [7.057, 2.526, 9.006], [6.192, 4.991, 10.877], [8.965, 1.816, 11.364], [7.122, 0.737, 6.8], [2.515, 6.272, 5.697], [0.587, 4.054, 7.32], [3.246, 9.214, 12.168], [4.761, 5.072, 11.677], [3.282, 5.502, 9.693], [2.121, 0.061, 5.396], [1.067, 1.28, 5.732], [0.348, 5.568, 14.135], [4.037, 5.784, 5.22], [10.129, 0.573, 5.397], [2.413, 8.259, 9.891], [3.575, 5.255, 8.149], [0.416, 9.106, 6.822], [2.229, 3.82, 18.5], [7.108, 8.424, 6.401], [5.951, 8.15, 13.771], [5.492, 5.781, 6.034], [1.964, 9.177, 6.272], [6.434, 6.221, 9.85], [6.735, 0.316, 14.388], [1.657, 3.068, 8.037], [7.347, 8.009, 7.96], [1.656, 2.568, 11.14], [8.308, 2.89, 12.326], [6.373, 9.893, 6.241], [0.539, 8.207, 16.498], [2.32, 3.943, 11.652], [0.241, 8.513, 14.969], [0.985, 2.749, 5.023], [1.237, 5.369, 5.149], [8.284, 1.884, 9.902], [6.233, 7.219, 5.768], [6.572, 4.59, 5.708], [0.334, 4.105, 5.72], [5.803, 1.49, 18.358], [9.263, 6.817, 18.367], [2.313, 8.164, 22.157], [0.55, 3.231, 23.972], [4.062, 7.051, 22.444], [5.808, 5.644, 21.958], [9.261, 3.961, 18.104], [4.003, 6.763, 20.251], [7.566, 0.424, 23.909], [5.764, 0.133, 19.871], [4.058, 3.235, 23.97], [0.557, 0.422, 23.915], [4.056, 1.8, 22.445], [3.893, 3.404, 16.551], [0.562, 7.048, 22.45], [9.267, 5.436, 19.828], [7.554, 3.234, 23.968], [7.562, 1.512, 20.302], [0.618, 1.481, 20.262], [0.501, 9.476, 19.898], [4.122, 4.265, 19.97], [9.304, 4.384, 23.545], [0.667, 2.921, 16.62], [5.832, 5.395, 19.788], [2.3, 0.387, 21.96], [9.276, 0.083, 19.807], [2.22, 6.488, 18.156], [7.521, 2.755, 18.665], [2.304, 4.383, 23.545], [2.335, 0.094, 19.824], [5.806, 2.915, 22.15], [0.507, 7.976, 18.49], [4.055, 5.675, 23.911], [0.552, 1.797, 22.443], [4.068, 8.483, 23.972], [7.521, 8.09, 18.56], [0.598, 6.773, 20.261], [5.807, 4.385, 23.539], [7.562, 8.484, 23.97], [5.813, 8.167, 22.148], [4.11, 8.03, 18.615], [0.425, 4.256, 20.078], [9.305, 5.644, 21.964], [2.279, 5.36, 19.871], [7.582, 4.261, 20.064], [9.315, 9.636, 23.541], [9.316, 8.165, 22.157], [4.032, 9.464, 20.127], [4.013, 1.514, 20.283], [7.56, 9.486, 20.083], [0.567, 8.48, 23.977], [5.572, 5.925, 15.48], [4.104, 2.794, 18.507], [0.476, 2.764, 18.677], [7.557, 1.8, 22.439], [5.815, 9.633, 23.54], [7.53, 6.792, 20.275], [5.75, 9.258, 18.37], [5.81, 0.391, 21.958], [7.553, 5.676, 23.917], [7.562, 7.05, 22.444], [4.059, 0.424, 23.914], [2.303, 2.912, 22.16], [9.311, 0.39, 21.954], [2.298, 5.639, 21.962], [9.116, 9.383, 18.064], [2.364, 9.123, 18.277], [5.8, 6.758, 18.287], [9.592, 1.72, 14.96], [0.556, 5.672, 23.922], [2.314, 9.633, 23.546], [7.641, 2.521, 16.554], [9.304, 2.918, 22.152], [5.717, 7.723, 15.521], [9.419, 9.403, 14.525], [4.113, 8.342, 16.402], [1.86, 5.075, 14.264], [9.364, 3.276, 15.924], [2.13, 4.653, 16.366], [2.495, 1.236, 18.128], [9.874, 4.966, 12.95], [0.215, 7.178, 14.078], [2.485, 6.622, 11.907], [8.257, 0.082, 16.018], [5.923, 4.003, 18.17], [2.523, 1.268, 11.71], [7.05, 9.506, 12.478], [1.425, 9.614, 14.604], [5.43, 2.635, 13.998], [5.894, 3.811, 15.691], [7.262, 8.403, 16.39], [8.0, 4.175, 14.57], [0.307, 0.069, 12.969], [2.762, 10.161, 16.267], [9.286, 1.451, 18.308]]}, "structure_after_r2SCAN": {"cell_angstrom": [10.5, 10.5, 29.0], "elements": "Si O Si O O O O O O Si O O Si O O O Si O O O Si O O O Si O O O O O Si O Si Si Si Si Si Si O O O O O Si Si O O O Si O O Si O Si Si O O Si O Si O O O O Si O O O O O Si O O O O Hf O O O O Hf O O Hf O Hf Hf O O O O O Hf O Hf O Hf O Hf Hf Hf O Hf O Hf O Hf O Hf O O Hf O O Hf O Hf O O O O O O Hf Hf Hf Hf O O O O Hf O O O O O O O O O Hf O O Nb O O O Nb Y O O O O Y O O Y O O Y O O Y Y O", "tags": "1101011001111011100000001111101011110001110010010010100110011011100100011222211212221212111121121112121222112221121122111211122112222222111122121111111111111111111111", "positions_angstrom": [[8.254, 4.134, 12.918], [4.003, 0.217, 14.79], [9.562, 9.841, 6.31], [10.128, 4.756, 15.45], [8.583, 8.67, 5.702], [0.087, 2.0, 11.585], [5.044, 0.319, 12.29], [3.155, 3.699, 7.865], [9.185, 4.072, 5.605], [3.169, 5.23, 11.282], [3.874, 10.316, 9.898], [0.596, 8.664, 11.748], [5.217, 0.809, 13.923], [2.905, 9.26, 7.598], [4.888, 8.097, 8.866], [6.207, 3.487, 9.997], [3.537, 8.953, 9.028], [1.441, 1.63, 7.301], [7.373, 2.01, 5.784], [2.531, 6.176, 7.315], [7.741, 3.559, 6.236], [5.068, 5.57, 7.595], [2.299, 7.861, 5.374], [6.284, 1.317, 8.056], [3.656, 0.022, 11.488], [1.385, 2.712, 9.563], [8.837, 0.189, 11.864], [7.28, 5.047, 12.015], [6.879, 8.633, 10.552], [8.574, 0.166, 7.327], [6.424, 7.736, 9.319], [7.752, 3.458, 7.892], [2.044, 8.073, 11.425], [7.055, 2.508, 8.988], [6.154, 4.931, 10.837], [8.932, 1.689, 11.298], [7.122, 0.737, 6.8], [2.515, 6.272, 5.697], [0.587, 4.054, 7.32], [3.067, 9.167, 12.143], [4.735, 5.01, 11.655], [3.269, 5.478, 9.689], [2.121, 0.061, 5.396], [1.067, 1.28, 5.732], [0.23, 5.317, 14.013], [4.037, 5.784, 5.22], [10.129, 0.573, 5.397], [2.395, 8.156, 9.844], [3.575, 5.255, 8.149], [0.416, 9.106, 6.822], [2.044, 3.429, 18.342], [7.108, 8.424, 6.401], [5.808, 7.953, 13.589], [5.492, 5.781, 6.034], [1.964, 9.177, 6.272], [6.423, 6.162, 9.822], [6.632, 0.065, 14.326], [1.657, 3.068, 8.037], [7.347, 8.009, 7.96], [1.609, 2.512, 11.121], [8.15, 2.668, 12.269], [6.373, 9.893, 6.241], [0.22, 7.816, 16.298], [2.297, 3.876, 11.63], [0.0, 8.219, 14.783], [0.985, 2.749, 5.023], [1.237, 5.369, 5.149], [8.296, 1.84, 9.829], [6.233, 7.219, 5.768], [6.572, 4.59, 5.708], [0.334, 4.105, 5.72], [5.611, 1.105, 18.157], [9.049, 6.42, 18.176], [2.1, 7.754, 21.952], [0.336, 2.82, 23.767], [3.848, 6.64, 22.239], [5.594, 5.234, 21.753], [9.072, 3.57, 17.888], [3.788, 6.369, 20.044], [7.353, 0.013, 23.704], [5.558, -0.259, 19.67], [3.844, 2.824, 23.765], [0.343, 0.011, 23.71], [3.842, 1.389, 22.24], [3.729, 3.108, 16.401], [0.348, 6.637, 22.245], [9.068, 5.041, 19.635], [7.34, 2.823, 23.763], [7.37, 1.111, 20.09], [0.405, 1.079, 20.052], [0.294, 9.073, 19.715], [3.938, 3.876, 19.781], [9.091, 3.973, 23.34], [0.519, 2.611, 16.437], [5.641, 5.01, 19.595], [2.087, -0.023, 21.755], [9.072, -0.308, 19.614], [2.026, 6.098, 17.945], [7.326, 2.366, 18.47], [2.09, 3.972, 23.34], [2.122, -0.305, 19.626], [5.592, 2.505, 21.945], [0.29, 7.596, 18.286], [3.841, 5.264, 23.706], [0.338, 1.387, 22.238], [3.855, 8.072, 23.767], [7.318, 7.702, 18.361], [0.393, 6.372, 20.048], [5.593, 3.974, 23.334], [7.348, 8.073, 23.765], [5.599, 7.757, 21.944], [3.899, 7.644, 18.412], [0.215, 3.851, 19.878], [9.091, 5.233, 21.759], [2.08, 4.974, 19.677], [7.398, 3.859, 19.872], [9.101, 9.225, 23.336], [9.102, 7.755, 21.952], [3.817, 9.067, 19.921], [3.804, 1.114, 20.078], [7.354, 9.088, 19.887], [0.353, 8.07, 23.772], [5.433, 5.654, 15.23], [3.912, 2.423, 18.32], [0.301, 2.374, 18.479], [7.344, 1.389, 22.234], [5.601, 9.222, 23.335], [7.315, 6.392, 20.072], [5.542, 8.871, 18.184], [5.596, -0.02, 21.753], [7.339, 5.265, 23.712], [7.348, 6.64, 22.239], [3.845, 0.013, 23.708], [2.09, 2.501, 21.955], [9.097, -0.02, 21.749], [2.085, 5.229, 21.757], [8.93, 8.988, 17.902], [2.143, 8.738, 18.068], [5.588, 6.37, 18.085], [9.457, 1.444, 14.794], [0.342, 5.262, 23.717], [2.1, 9.222, 23.34], [7.472, 2.178, 16.361], [9.09, 2.507, 21.947], [5.547, 7.449, 15.306], [9.202, 9.134, 14.305], [3.93, 8.007, 16.211], [1.764, 4.915, 14.149], [9.208, 2.989, 15.777], [1.972, 4.356, 16.217], [2.292, 0.863, 17.932], [9.801, 4.642, 12.84], [-0.007, 6.908, 13.858], [2.441, 6.55, 11.893], [8.134, -0.182, 15.927], [5.75, 3.628, 17.993], [2.469, 1.202, 11.67], [7.183, 9.27, 12.51], [1.202, 9.334, 14.536], [5.309, 2.384, 13.918], [5.745, 3.563, 15.582], [7.09, 8.077, 16.212], [7.881, 3.959, 14.488], [0.28, -0.075, 12.87], [2.635, 9.852, 16.106], [9.093, 1.044, 18.068]]}, "run_times": ["melt and quench of 2 cells with the learned potential PET-MAD, 64 runs (166 atoms): 2,129 to 5,341 s each on 4 vCPUs (AMD EPYC, Intel Xeon).", "r²SCAN relaxation, 128 runs (166 atoms): 112 to 781 s each on 16 vCPUs (AMD EPYC, Intel Xeon).", "HSE06 single point, 4 runs (166 atoms): 390 to 720 s each on 16 vCPUs (AMD EPYC, Intel Xeon)."]}